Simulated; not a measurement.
{"material": "PdTe₂ on ZnO(0001)", "family": "contacts to zinc oxide and gallium oxide", "design": {"semiconductor": "ZnO", "face": "(0001)", "contact": "PdTe2"}, "name": "PdTe₂ on ZnO(0001)", "semiconductor": "ZnO", "semiconductor_face": "(0001)", "contact": "PdTe2", "contact_structure": "relaxed from COD 2004955", "contact_space_group": "P-3m1", "spin": "none, so any magnetic order is left out", "terminating_element": null, "segregated_element": null, "method": "Periodic cells of alternating semiconductor and contact, each with two interfaces and its own orientation of the contact, which takes the strain. The learned potential PET-MAD chose each cell's endings and arrangement. Our DFT code then relaxed all but the semiconductor's middle in r²SCAN (PAW, 480 eV). A barrier joins r²SCAN's Fermi level to the bulk's HSE06 band edges through the electrostatic potential in that middle, with spin–orbit coupling in the valence edge. It is the named face's, and the interface energy is the mean of that face's and the opposite one's. The interface energy is against the bulk semiconductor and the strained contact, whose strain energy is the learned potential's, at the chemical potentials given, which are in the middle of any range that is left free, and against the pure element for any added atoms. That with no reservoir has each cell at the potentials that favour it least, of those that the two crystals allow. A relaxation has settled once its forces are under 0.12 eV/Å and the next step promises under 0.03 eV, or once they are under 0.35 eV/Å and two steps have gained under 0.03 eV.", "check_against_measurements": {"summary": "This method failed its comparison with measurements on such contacts. Against published electron barriers of 28 contacts on ZnO and β-Ga₂O₃, it was 0.57 eV off (root mean square), and 0.28 eV too low on average. The difference between two contacts was 0.75 eV off, which is worse than the 0.25 eV of predicting none, as it makes barriers vary with the metal far more than measured ones do. Compounds and interface energies are unchecked. That comparison came before the search was made to favour stoichiometric faces, and a rerun of most of its cases was still worse than predicting none. The calculated gaps of ZnO and β-Ga₂O₃ are only 2.50 and 4.19 eV, against a measured 3.35 (as quoted in Allen's thesis, University of Canterbury, 2008) and 4.88 (as quoted by Mock et al., Physical Review B 96, 245205, 2017), so hole barriers are probably too low. So these values are this method's, and aren't known to be a real contact's.", "properties": {}}, "notes": ["on this polar face the barrier is rough, as the potential's slope in the semiconductor's middle is followed in a straight line to the face", "every interface is clean and at 0 K; the search lets the outer 3 to 4 Å of each crystal mix, which for a reactive metal can take up most or all of the contact, as that may be only 11 Å thick", "the search is short and can miss the lowest arrangement, and the barriers have no image lowering or band bending", "the k-mesh is shifted to leave out the zone's centre, so states at a band's very edge aren't sampled; a negative barrier means that the Fermi level lies in the band, and its size is rough", "VASP supplied the band edges' small steps from the k-mesh to the true extrema, and the spin–orbit shift", "in choosing the cells, any more or less O than a stoichiometric face has was priced at whichever end of the semiconductor's range of chemical potentials favours it least", "the search could add or remove outer atoms, so the element that meets the contact needn't be the one that usually ends this face"], "caution": "Some of these results are doubtful; see the notes after them.", "electron_barrier_eV": -0.44, "hole_barrier_eV": 2.94, "hse06_band_gap_eV": 2.5, "interface_energy_J_per_m2": 1.13, "interface_energy_with_no_reservoir_J_per_m2": 1.2, "values_are": "means over the cells", "cells_without_a_result": 0, "barrier_standard_error_eV": 0.18, "barrier_standard_error_is": "from these cells' scatter", "chemical_potentials_against_the_elements_eV": {"Zn": -1.64, "O": -1.64, "Pd": -0.51, "Te": -0.25}, "cells": [{"contact_face": "(0001)", "contact_strains_percent": [5.2, 5.2], "area_angstrom2": 63.6, "formula": "O63Pd12Te24Zn63", "electron_barrier_eV": -0.38, "hole_barrier_eV": 2.88, "interface_energy_J_per_m2": 0.98, "rough_electron_barrier_at_the_opposite_face_eV": 1.24, "k_mesh": [4, 4, 1], "largest_force_eV_per_angstrom": 0.097, "relaxation_settled": true, "thickest_mixed_layer_angstrom": 0.0, "contact_atoms": 36, "contact_atoms_over_3.6_angstrom_from_the_semiconductors": 28, "structure_from_the_learned_potential": {"lattice_angstrom": [[-1.619, 8.415, 0.0], [-6.478, -5.61, 0.0], [-2.488, 3.17, 38.583]], "species": ["Te", "Te", "Te", "Te", "Pd", "Pd", "Pd", "Pd", "Te", "Te", "Te", "Te", "O", "O", "O", "O", "O", "O", "O", "Zn", "Zn", "Zn", "Zn", "Zn", "Zn", "Zn", "O", "O", "O", "O", "O", "O", "O", "Zn", "Zn", "Zn", "Zn", "Zn", "Zn", "Zn", "O", "O", "O", "O", "O", "O", "O", "Zn", "Zn", "Zn", "Zn", "Zn", "Zn", "Zn", "O", "O", "O", "O", "O", "O", "O", "Zn", "Zn", "Zn", "Zn", "Zn", "Zn", "Zn", "O", "O", "O", "O", "O", "O", "O", "Zn", "Zn", "Zn", "Zn", "Zn", "Zn", "Zn", "O", "O", "O", "O", "O", "O", "O", "Zn", "Zn", "Zn", "Zn", "Zn", "Zn", "Zn", "O", "O", "O", "O", "O", "O", "O", "Zn", "Zn", "Zn", "Zn", "Zn", "Zn", "Zn", "O", "O", "O", "O", "O", "O", "O", "Zn", "Zn", "Zn", "Zn", "Zn", "Zn", "Zn", "O", "O", "O", "O", "O", "O", "Zn", "Zn", "Zn", "O", "Zn", "Zn", "Zn", "Zn", "Te", "Te", "Te", "Te", "Pd", "Pd", "Pd", "Pd", "Te", "Te", "Te", "Te", "Te", "Te", "Te", "Te", "Pd", "Pd", "Pd", "Pd", "Te", "Te", "Te", "Te"], "cartesian_positions_angstrom": [[-5.669, -3.948, -15.426], [-2.123, -1.312, -15.502], [-3.353, 2.828, -15.439], [-6.419, 0.034, -15.304], [-4.751, -1.779, -14.146], [-2.412, 5.129, -14.168], [-5.711, 2.465, -14.164], [-1.578, 1.021, -14.122], [-4.836, 4.755, -13.038], [-0.911, 3.291, -12.812], [-3.939, 0.444, -12.852], [-1.578, 7.626, -12.852], [-1.614, 8.358, -10.822], [-3.281, 0.039, -10.844], [-1.57, 2.841, -10.83], [-6.486, -0.003, -10.688], [-4.843, -2.826, -10.625], [-3.272, 5.615, -10.619], [-4.844, 2.82, -10.572], [-6.404, -3.778, -10.137], [-1.684, -0.97, -10.143], [-3.236, 1.944, -10.127], [-4.948, -0.993, -10.128], [-1.636, 4.797, -10.097], [-6.377, 1.813, -10.103], [-4.861, 4.67, -10.051], [-6.497, -3.756, -8.167], [-1.625, -0.905, -8.17], [-3.204, 1.859, -8.155], [-4.849, -0.925, -8.129], [-1.618, 4.665, -8.111], [-6.491, 1.871, -8.108], [-4.858, 4.68, -8.039], [-4.848, 2.794, -7.53], [-3.236, 5.628, -7.52], [-4.873, -2.803, -7.526], [-6.474, -0.002, -7.51], [-1.611, 2.806, -7.5], [-3.242, 0.001, -7.505], [-1.623, 8.411, -7.505], [-4.867, -2.803, -5.533], [-6.477, 0.0, -5.524], [-3.238, 0.001, -5.529], [-4.853, 2.798, -5.534], [-0.002, 0.003, -5.528], [-1.618, 2.804, -5.526], [-3.234, 5.62, -5.529], [-6.476, -3.74, -4.906], [-1.622, 4.678, -4.912], [-4.859, -0.938, -4.911], [-6.474, 1.871, -4.914], [-1.62, -0.934, -4.905], [-3.24, 1.87, -4.907], [-4.859, 4.674, -4.927], [-6.478, -3.74, -2.929], [-1.619, 4.675, -2.929], [-4.858, -0.935, -2.929], [-6.478, 1.87, -2.929], [-1.619, -0.935, -2.929], [-3.239, 1.87, -2.929], [-4.858, 4.675, -2.929], [-4.858, -2.805, -2.296], [-6.478, 0.0, -2.296], [-3.239, 0.0, -2.296], [-4.858, 2.805, -2.296], [0.0, 0.0, -2.296], [-1.619, 2.805, -2.296], [-3.239, 5.61, -2.296], [-4.858, -2.805, -0.316], [-6.478, 0.0, -0.316], [-3.239, 0.0, -0.316], [-4.858, 2.805, -0.316], [0.0, 0.0, -0.316], [-1.619, 2.805, -0.316], [-3.239, 5.61, -0.316], [-6.478, -3.74, 0.316], [-1.619, 4.675, 0.316], [-4.858, -0.935, 0.316], [-6.478, 1.87, 0.316], [-1.619, -0.935, 0.316], [-3.239, 1.87, 0.316], [-4.858, 4.675, 0.316], [-6.478, -3.74, 2.296], [-1.619, 4.675, 2.296], [-4.858, -0.935, 2.296], [-6.478, 1.87, 2.296], [-1.619, -0.935, 2.296], [-3.239, 1.87, 2.296], [-4.858, 4.675, 2.296], [-4.858, -2.805, 2.929], [-6.478, 0.0, 2.929], [-3.239, 0.0, 2.929], [-4.858, 2.805, 2.929], [0.0, 0.0, 2.929], [-1.619, 2.805, 2.929], [-3.239, 5.61, 2.929], [-4.862, -2.804, 4.92], [-6.483, -0.008, 4.92], [-3.239, -0.001, 4.918], [-4.857, 2.805, 4.92], [-0.0, -0.006, 4.922], [-1.626, 2.812, 4.92], [-3.23, 5.609, 4.918], [-6.488, -3.741, 5.505], [-1.621, 4.674, 5.545], [-4.86, -0.932, 5.52], [-6.474, 1.86, 5.509], [-1.625, -0.94, 5.521], [-3.237, 1.866, 5.523], [-4.853, 4.679, 5.504], [-1.627, -0.943, 7.52], [-3.238, 1.865, 7.521], [-4.85, 4.698, 7.5], [-1.622, 4.674, 7.555], [-6.506, -3.751, 7.504], [-6.456, 1.847, 7.508], [-4.86, -0.931, 7.517], [0.012, -0.022, 8.055], [-4.877, -2.813, 8.053], [-6.471, -0.013, 8.14], [-1.632, 2.799, 8.135], [-4.853, 2.826, 8.069], [-3.241, -0.004, 8.13], [-3.241, 5.615, 8.146], [-1.548, 8.347, 10.048], [-4.951, -2.844, 10.038], [-6.461, -0.011, 10.167], [-1.64, 2.786, 10.161], [-4.847, 2.907, 10.062], [-3.243, -0.004, 10.124], [-4.855, -0.97, 10.779], [-6.524, -3.825, 10.646], [-6.388, 1.867, 10.663], [-3.248, 5.625, 10.169], [-1.625, 4.668, 10.797], [-4.914, 4.757, 10.711], [-1.606, -0.92, 10.782], [-3.27, 1.872, 10.78], [-4.511, 1.895, 13.107], [-0.908, 0.119, 13.109], [-4.259, -2.133, 13.079], [-1.613, 4.633, 13.428], [-6.474, -2.9, 14.45], [-7.22, 1.373, 14.431], [-3.23, -0.044, 14.566], [-4.073, 4.187, 14.458], [-6.462, 3.683, 15.62], [-5.638, -0.199, 15.907], [-2.149, 2.104, 15.932], [-3.53, 6.371, 15.913], [-4.971, 1.707, 18.119], [-1.609, 4.596, 18.26], [-3.842, -2.382, 18.09], [-0.887, 0.576, 18.141], [-7.27, 1.314, 19.474], [-4.047, 4.186, 19.473], [-6.504, -2.857, 19.465], [-3.254, -0.06, 19.441], [-6.498, 3.726, 20.638], [-3.147, 6.536, 20.734], [-5.616, -0.667, 20.735], [-2.675, 2.258, 20.8]]}, "structure_relaxed_in_r2scan": {"lattice_angstrom": [[-1.619, 8.415, 0.0], [-6.478, -5.61, 0.0], [-2.491, 3.222, 38.655]], "species": ["Te", "Te", "Te", "Te", "Pd", "Pd", "Pd", "Pd", "Te", "Te", "Te", "Te", "O", "O", "O", "O", "O", "O", "O", "Zn", "Zn", "Zn", "Zn", "Zn", "Zn", "Zn", "O", "O", "O", "O", "O", "O", "O", "Zn", "Zn", "Zn", "Zn", "Zn", "Zn", "Zn", "O", "O", "O", "O", "O", "O", "O", "Zn", "Zn", "Zn", "Zn", "Zn", "Zn", "Zn", "O", "O", "O", "O", "O", "O", "O", "Zn", "Zn", "Zn", "Zn", "Zn", "Zn", "Zn", "O", "O", "O", "O", "O", "O", "O", "Zn", "Zn", "Zn", "Zn", "Zn", "Zn", "Zn", "O", "O", "O", "O", "O", "O", "O", "Zn", "Zn", "Zn", "Zn", "Zn", "Zn", "Zn", "O", "O", "O", "O", "O", "O", "O", "Zn", "Zn", "Zn", "Zn", "Zn", "Zn", "Zn", "O", "O", "O", "O", "O", "O", "O", "Zn", "Zn", "Zn", "Zn", "Zn", "Zn", "Zn", "O", "O", "O", "O", "O", "O", "Zn", "Zn", "Zn", "O", "Zn", "Zn", "Zn", "Zn", "Te", "Te", "Te", "Te", "Pd", "Pd", "Pd", "Pd", "Te", "Te", "Te", "Te", "Te", "Te", "Te", "Te", "Pd", "Pd", "Pd", "Pd", "Te", "Te", "Te", "Te"], "cartesian_positions_angstrom": [[-5.754, -3.875, -15.465], [-2.073, -1.304, -15.516], [-3.388, 2.835, -15.466], [-6.441, 0.038, -15.264], [-4.738, -1.764, -14.148], [-2.41, 5.134, -14.142], [-5.725, 2.466, -14.163], [-1.58, 1.022, -14.129], [-4.84, 4.757, -13.077], [-0.944, 3.266, -12.813], [-3.876, 0.428, -12.854], [-1.564, 7.669, -12.859], [-1.614, 8.345, -10.823], [-3.278, 0.038, -10.856], [-1.569, 2.837, -10.836], [-6.479, -0.006, -10.688], [-4.843, -2.831, -10.621], [-3.27, 5.613, -10.596], [-4.84, 2.817, -10.572], [-6.4, -3.789, -10.138], [-1.684, -0.973, -10.135], [-3.232, 1.952, -10.121], [-4.949, -1.002, -10.123], [-1.632, 4.8, -10.095], [-6.371, 1.81, -10.097], [-4.86, 4.666, -10.046], [-6.497, -3.761, -8.167], [-1.628, -0.903, -8.162], [-3.202, 1.859, -8.152], [-4.848, -0.926, -8.123], [-1.615, 4.663, -8.104], [-6.49, 1.869, -8.1], [-4.859, 4.676, -8.032], [-4.846, 2.792, -7.532], [-3.235, 5.628, -7.528], [-4.874, -2.805, -7.531], [-6.473, -0.004, -7.511], [-1.608, 2.804, -7.501], [-3.243, 0.002, -7.502], [-1.623, 8.41, -7.505], [-4.868, -2.805, -5.531], [-6.476, -0.001, -5.52], [-3.237, 0.0, -5.523], [-4.852, 2.797, -5.53], [-0.002, 0.002, -5.524], [-1.617, 2.802, -5.521], [-3.234, 5.619, -5.528], [-6.475, -3.74, -4.91], [-1.621, 4.678, -4.918], [-4.859, -0.939, -4.917], [-6.473, 1.87, -4.92], [-1.619, -0.935, -4.91], [-3.239, 1.87, -4.912], [-4.858, 4.674, -4.935], [-6.478, -3.74, -2.929], [-1.619, 4.675, -2.929], [-4.858, -0.935, -2.929], [-6.478, 1.87, -2.929], [-1.619, -0.935, -2.929], [-3.239, 1.87, -2.929], [-4.858, 4.675, -2.929], [-4.858, -2.805, -2.296], [-6.478, 0.0, -2.296], [-3.239, 0.0, -2.296], [-4.858, 2.805, -2.296], [0.0, 0.0, -2.296], [-1.619, 2.805, -2.296], [-3.239, 5.61, -2.296], [-4.858, -2.805, -0.316], [-6.478, 0.0, -0.316], [-3.239, 0.0, -0.316], [-4.858, 2.805, -0.316], [0.0, 0.0, -0.316], [-1.619, 2.805, -0.316], [-3.239, 5.61, -0.316], [-6.478, -3.74, 0.316], [-1.619, 4.675, 0.316], [-4.858, -0.935, 0.316], [-6.478, 1.87, 0.316], [-1.619, -0.935, 0.316], [-3.239, 1.87, 0.316], [-4.858, 4.675, 0.316], [-6.478, -3.74, 2.296], [-1.619, 4.675, 2.296], [-4.858, -0.935, 2.296], [-6.478, 1.87, 2.296], [-1.619, -0.935, 2.296], [-3.239, 1.87, 2.296], [-4.858, 4.675, 2.296], [-4.858, -2.805, 2.929], [-6.478, 0.0, 2.929], [-3.239, 0.0, 2.929], [-4.858, 2.805, 2.929], [0.0, 0.0, 2.929], [-1.619, 2.805, 2.929], [-3.239, 5.61, 2.929], [-4.861, -2.806, 4.912], [-6.482, -0.01, 4.909], [-3.238, -0.002, 4.911], [-4.855, 2.804, 4.91], [0.0, -0.006, 4.912], [-1.624, 2.811, 4.911], [-3.229, 5.608, 4.909], [-6.487, -3.742, 5.51], [-1.619, 4.674, 5.548], [-4.86, -0.932, 5.523], [-6.473, 1.86, 5.511], [-1.622, -0.94, 5.526], [-3.235, 1.867, 5.525], [-4.852, 4.68, 5.507], [-1.62, -0.945, 7.51], [-3.234, 1.868, 7.508], [-4.847, 4.698, 7.488], [-1.619, 4.674, 7.54], [-6.504, -3.754, 7.494], [-6.455, 1.846, 7.492], [-4.864, -0.932, 7.506], [0.019, -0.024, 8.079], [-4.875, -2.814, 8.068], [-6.472, -0.008, 8.157], [-1.628, 2.802, 8.145], [-4.853, 2.826, 8.081], [-3.239, -0.005, 8.129], [-3.238, 5.613, 8.158], [-1.529, 8.347, 10.056], [-4.942, -2.85, 10.038], [-6.47, -0.005, 10.16], [-1.624, 2.793, 10.149], [-4.844, 2.906, 10.05], [-3.238, -0.01, 10.101], [-4.861, -0.954, 10.779], [-6.516, -3.826, 10.65], [-6.372, 1.87, 10.711], [-3.242, 5.614, 10.161], [-1.621, 4.67, 10.841], [-4.908, 4.75, 10.71], [-1.606, -0.932, 10.784], [-3.242, 1.87, 10.776], [-4.466, 1.917, 13.067], [-0.929, 0.035, 13.116], [-4.345, -2.093, 13.072], [-1.619, 4.612, 13.476], [-6.474, -2.922, 14.46], [-7.246, 1.358, 14.462], [-3.254, -0.051, 14.559], [-4.085, 4.164, 14.464], [-6.459, 3.664, 15.613], [-5.61, -0.121, 15.935], [-2.112, 2.045, 15.96], [-3.595, 6.35, 15.911], [-5.022, 1.707, 18.128], [-1.631, 4.589, 18.341], [-3.8, -2.35, 18.11], [-0.935, 0.599, 18.188], [-7.269, 1.306, 19.518], [-4.053, 4.217, 19.52], [-6.522, -2.854, 19.506], [-3.265, -0.043, 19.468], [-6.489, 3.739, 20.66], [-3.088, 6.572, 20.849], [-5.546, -0.728, 20.784], [-2.746, 2.269, 20.845]]}}, {"contact_face": "(01-11)", "contact_strains_percent": [-1.0, -4.8], "area_angstrom2": 72.7, "formula": "O72Pd15Te29Zn72", "electron_barrier_eV": -0.15, "hole_barrier_eV": 2.65, "interface_energy_J_per_m2": 1.15, "rough_electron_barrier_at_the_opposite_face_eV": 0.74, "k_mesh": [4, 2, 1], "largest_force_eV_per_angstrom": 0.088, "relaxation_settled": true, "thickest_mixed_layer_angstrom": 0.0, "contact_atoms": 44, "contact_atoms_over_3.6_angstrom_from_the_semiconductors": 29, "structure_from_the_learned_potential": {"lattice_angstrom": [[-6.478, 0.0, 0.0], [3.239, -11.219, 0.0], [3.471, -3.184, 38.504]], "species": ["Te", "Te", "Te", "Te", "Te", "Te", "Pd", "Te", "Te", "Pd", "Pd", "O", "O", "O", "O", "O", "O", "O", "O", "Zn", "Zn", "Zn", "Zn", "Zn", "Zn", "Zn", "Zn", "O", "O", "O", "O", "O", "O", "O", "O", "Zn", "Zn", "Zn", "Zn", "Zn", "Zn", "Zn", "Zn", "O", "O", "O", "O", "O", "O", "O", "O", "Zn", "Zn", "Zn", "Zn", "Zn", "Zn", "Zn", "Zn", "O", "O", "O", "O", "O", "O", "O", "O", "Zn", "Zn", "Zn", "Zn", "Zn", "Zn", "Zn", "Zn", "O", "O", "O", "O", "O", "O", "O", "O", "Zn", "Zn", "Zn", "Zn", "Zn", "Zn", "Zn", "Zn", "O", "O", "O", "O", "O", "O", "O", "O", "Zn", "Zn", "Zn", "Zn", "Zn", "Zn", "Zn", "Zn", "O", "O", "O", "O", "O", "O", "O", "O", "Zn", "Zn", "Zn", "Zn", "Zn", "Zn", "Zn", "Zn", "O", "O", "O", "O", "O", "O", "O", "O", "Zn", "Zn", "Zn", "Zn", "Zn", "Zn", "Zn", "Zn", "O", "O", "O", "O", "O", "Zn", "O", "O", "O", "Zn", "Zn", "Zn", "Zn", "Zn", "Zn", "Zn", "Te", "Te", "Te", "Te", "Te", "Pd", "Te", "Pd", "Pd", "Te", "Pd", "Pd", "Pd", "Te", "Te", "Te", "Te", "Te", "Te", "Te", "Te", "Pd", "Pd", "Pd", "Te", "Te", "Te", "Te", "Te", "Te", "Pd", "Pd", "Pd"], "cartesian_positions_angstrom": [[-2.534, -1.023, -15.752], [-3.579, -4.832, -15.575], [1.863, -8.483, -15.456], [-0.876, -9.612, -13.17], [0.361, -6.041, -12.887], [-5.03, -2.393, -12.958], [-2.901, -0.781, -13.044], [2.786, -10.778, -13.013], [-1.71, -3.209, -13.075], [-3.76, -4.866, -12.933], [1.588, -8.396, -12.859], [-3.274, -5.539, -10.795], [1.635, -8.411, -10.708], [-3.211, -0.048, -10.705], [0.037, -5.658, -10.803], [3.197, -11.17, -10.778], [-4.89, -2.76, -10.687], [-1.606, -2.85, -10.72], [-1.581, -8.423, -10.611], [-1.695, -6.562, -10.217], [0.021, -9.383, -10.113], [-4.866, -0.849, -10.119], [1.708, -6.571, -10.076], [0.002, -3.767, -10.113], [-1.619, -0.963, -10.112], [-3.2, -9.3, -10.099], [-3.255, -3.723, -10.09], [-1.628, -6.513, -8.2], [1.625, -6.54, -8.126], [-4.874, -0.924, -8.143], [-1.605, -0.952, -8.135], [0.003, -3.758, -8.155], [-3.248, -3.728, -8.126], [0.02, -9.361, -8.115], [-3.241, -9.347, -8.115], [-1.604, -8.394, -7.56], [-0.014, -5.628, -7.513], [-1.614, -2.814, -7.504], [-3.234, -0.011, -7.515], [-4.872, -2.792, -7.512], [3.231, -11.209, -7.493], [-3.227, -5.603, -7.502], [1.621, -8.421, -7.491], [-1.616, -8.406, -5.561], [-3.237, -5.607, -5.531], [-4.863, -2.804, -5.538], [1.621, -8.41, -5.518], [-0.002, -5.61, -5.54], [-1.618, -2.807, -5.532], [-0.0, -11.223, -5.534], [-0.001, 0.003, -5.521], [-3.228, -9.34, -4.91], [1.618, -6.541, -4.905], [-0.0, -3.744, -4.904], [-0.006, -9.349, -4.913], [-1.619, -6.551, -4.905], [-3.242, -3.737, -4.906], [-4.858, -0.935, -4.904], [-1.621, -0.934, -4.904], [-3.239, -9.35, -2.929], [1.619, -6.545, -2.929], [0.0, -3.74, -2.929], [0.0, -9.35, -2.929], [-1.619, -6.545, -2.929], [-3.239, -3.74, -2.929], [-4.858, -0.935, -2.929], [-1.619, -0.935, -2.929], [-1.619, -8.415, -2.296], [-3.239, -5.61, -2.296], [-4.858, -2.805, -2.296], [1.619, -8.415, -2.296], [0.0, -5.61, -2.296], [-1.619, -2.805, -2.296], [0.0, -11.219, -2.296], [0.0, 0.0, -2.296], [-1.619, -8.415, -0.316], [-3.239, -5.61, -0.316], [-4.858, -2.805, -0.316], [1.619, -8.415, -0.316], [0.0, -5.61, -0.316], [-1.619, -2.805, -0.316], [0.0, -11.219, -0.316], [0.0, 0.0, -0.316], [-3.239, -9.35, 0.316], [1.619, -6.545, 0.316], [0.0, -3.74, 0.316], [0.0, -9.35, 0.316], [-1.619, -6.545, 0.316], [-3.239, -3.74, 0.316], [-4.858, -0.935, 0.316], [-1.619, -0.935, 0.316], [-3.239, -9.35, 2.296], [1.619, -6.545, 2.296], [0.0, -3.74, 2.296], [0.0, -9.35, 2.296], [-1.619, -6.545, 2.296], [-3.239, -3.74, 2.296], [-4.858, -0.935, 2.296], [-1.619, -0.935, 2.296], [-1.619, -8.415, 2.929], [-3.239, -5.61, 2.929], [-4.858, -2.805, 2.929], [1.619, -8.415, 2.929], [0.0, -5.61, 2.929], [-1.619, -2.805, 2.929], [0.0, -11.219, 2.929], [0.0, 0.0, 2.929], [-1.621, -8.419, 4.915], [-3.234, -5.598, 4.907], [-4.861, -2.798, 4.916], [1.62, -8.426, 4.909], [0.001, -5.602, 4.914], [-1.628, -2.799, 4.921], [-0.002, -11.226, 4.92], [-0.003, -0.008, 4.921], [-3.239, -9.358, 5.527], [1.627, -6.551, 5.486], [-0.004, -3.728, 5.519], [-0.001, -9.357, 5.523], [-1.622, -6.546, 5.508], [-3.248, -3.734, 5.533], [-4.86, -0.934, 5.543], [-1.622, -0.934, 5.547], [1.645, -6.56, 7.465], [0.0, -9.357, 7.514], [-3.236, -9.361, 7.519], [-3.267, -3.736, 7.53], [-0.008, -3.721, 7.514], [-4.86, -0.931, 7.541], [-1.623, -0.934, 7.551], [-1.62, -6.541, 7.499], [0.03, -5.617, 8.028], [-1.618, -8.412, 8.097], [-3.245, -5.615, 8.107], [1.619, -8.412, 8.104], [-1.64, -2.818, 8.121], [-6.477, 0.001, 8.147], [-0.008, -11.213, 8.149], [-4.875, -2.795, 8.158], [0.088, -5.642, 9.994], [-1.619, -8.389, 10.093], [1.618, -8.412, 10.083], [-3.225, -5.63, 10.103], [-1.669, -2.839, 10.126], [-1.564, -6.505, 10.611], [-6.483, 0.014, 10.164], [-0.006, -11.205, 10.158], [-4.911, -2.773, 10.169], [-0.03, -3.778, 10.72], [-1.624, -0.957, 10.711], [-3.243, -9.325, 10.74], [-4.867, -0.909, 10.836], [0.003, -9.322, 10.764], [1.65, -6.571, 10.804], [-3.286, -3.767, 10.795], [-0.652, -5.109, 12.974], [-3.264, -8.677, 13.309], [-0.034, -8.867, 13.36], [-1.7, -1.28, 13.388], [-3.957, -4.184, 13.338], [1.487, -6.639, 13.449], [-4.664, -0.703, 13.551], [-1.779, -3.586, 14.857], [2.855, -10.813, 14.972], [-4.719, -6.432, 16.306], [-0.409, -7.807, 16.782], [-4.717, -0.334, 16.771], [0.616, -4.083, 16.725], [-1.64, -5.461, 16.822], [-2.674, -9.133, 16.946], [-0.536, -1.706, 16.796], [0.742, -10.15, 16.717], [-3.598, -2.747, 16.738], [-0.656, -7.681, 19.551], [-4.978, -0.259, 19.47], [0.422, -3.984, 19.561], [-2.917, -9.087, 19.683], [-0.767, -1.595, 19.589], [-1.855, -5.325, 19.63], [-4.134, -6.684, 19.803], [1.264, -10.437, 19.742], [-3.043, -2.938, 19.844], [-3.185, -8.964, 22.457], [-1.014, -1.483, 22.485], [-2.102, -5.232, 22.6], [1.067, -10.337, 22.616], [-3.284, -2.842, 22.657], [-4.383, -6.584, 22.623]]}, "structure_relaxed_in_r2scan": {"lattice_angstrom": [[-6.478, 0.0, 0.0], [3.239, -11.219, 0.0], [3.591, -3.232, 38.65]], "species": ["Te", "Te", "Te", "Te", "Te", "Te", "Pd", "Te", "Te", "Pd", "Pd", "O", "O", "O", "O", "O", "O", "O", "O", "Zn", "Zn", "Zn", "Zn", "Zn", "Zn", "Zn", "Zn", "O", "O", "O", "O", "O", "O", "O", "O", "Zn", "Zn", "Zn", "Zn", "Zn", "Zn", "Zn", "Zn", "O", "O", "O", "O", "O", "O", "O", "O", "Zn", "Zn", "Zn", "Zn", "Zn", "Zn", "Zn", "Zn", "O", "O", "O", "O", "O", "O", "O", "O", "Zn", "Zn", "Zn", "Zn", "Zn", "Zn", "Zn", "Zn", "O", "O", "O", "O", "O", "O", "O", "O", "Zn", "Zn", "Zn", "Zn", "Zn", "Zn", "Zn", "Zn", "O", "O", "O", "O", "O", "O", "O", "O", "Zn", "Zn", "Zn", "Zn", "Zn", "Zn", "Zn", "Zn", "O", "O", "O", "O", "O", "O", "O", "O", "Zn", "Zn", "Zn", "Zn", "Zn", "Zn", "Zn", "Zn", "O", "O", "O", "O", "O", "O", "O", "O", "Zn", "Zn", "Zn", "Zn", "Zn", "Zn", "Zn", "Zn", "O", "O", "O", "O", "O", "Zn", "O", "O", "O", "Zn", "Zn", "Zn", "Zn", "Zn", "Zn", "Zn", "Te", "Te", "Te", "Te", "Te", "Pd", "Te", "Pd", "Pd", "Te", "Pd", "Pd", "Pd", "Te", "Te", "Te", "Te", "Te", "Te", "Te", "Te", "Pd", "Pd", "Pd", "Te", "Te", "Te", "Te", "Te", "Te", "Pd", "Pd", "Pd"], "cartesian_positions_angstrom": [[-2.552, -0.995, -15.758], [-3.597, -4.846, -15.574], [1.851, -8.474, -15.463], [-0.882, -9.583, -13.172], [0.289, -6.024, -12.88], [-5.023, -2.419, -12.934], [-2.909, -0.775, -13.053], [2.76, -10.756, -13.107], [-1.724, -3.239, -13.15], [-3.824, -4.877, -12.942], [1.548, -8.37, -12.885], [-3.284, -5.552, -10.807], [1.639, -8.41, -10.711], [-3.21, -0.049, -10.716], [0.049, -5.665, -10.817], [3.212, -11.194, -10.732], [-4.881, -2.76, -10.724], [-1.61, -2.854, -10.662], [-1.581, -8.434, -10.624], [-1.705, -6.574, -10.217], [0.03, -9.385, -10.108], [-4.862, -0.838, -10.1], [1.712, -6.581, -10.058], [0.0, -3.755, -10.103], [-1.608, -0.964, -10.113], [-3.202, -9.328, -10.107], [-3.244, -3.733, -10.084], [-1.627, -6.515, -8.204], [1.624, -6.545, -8.112], [-4.866, -0.932, -8.127], [-1.608, -0.95, -8.12], [0.012, -3.765, -8.147], [-3.255, -3.737, -8.118], [0.02, -9.361, -8.114], [-3.238, -9.346, -8.111], [-1.605, -8.396, -7.561], [-0.014, -5.631, -7.508], [-1.613, -2.816, -7.517], [-3.23, -0.011, -7.51], [-4.868, -2.796, -7.499], [3.233, -11.21, -7.499], [-3.226, -5.608, -7.497], [1.625, -8.428, -7.488], [-1.614, -8.406, -5.56], [-3.235, -5.608, -5.526], [-4.862, -2.806, -5.525], [1.621, -8.411, -5.512], [-0.003, -5.612, -5.534], [-1.617, -2.809, -5.536], [0.001, -11.223, -5.527], [0.0, 0.002, -5.519], [-3.226, -9.342, -4.914], [1.619, -6.542, -4.907], [-0.002, -3.743, -4.906], [-0.006, -9.349, -4.915], [-1.619, -6.552, -4.906], [-3.238, -3.736, -4.908], [-4.858, -0.932, -4.907], [-1.618, -0.936, -4.91], [-3.239, -9.35, -2.929], [1.619, -6.545, -2.929], [0.0, -3.74, -2.929], [0.0, -9.35, -2.929], [-1.619, -6.545, -2.929], [-3.239, -3.74, -2.929], [-4.858, -0.935, -2.929], [-1.619, -0.935, -2.929], [-1.619, -8.415, -2.296], [-3.239, -5.61, -2.296], [-4.858, -2.805, -2.296], [1.619, -8.415, -2.296], [0.0, -5.61, -2.296], [-1.619, -2.805, -2.296], [0.0, -11.219, -2.296], [0.0, 0.0, -2.296], [-1.619, -8.415, -0.316], [-3.239, -5.61, -0.316], [-4.858, -2.805, -0.316], [1.619, -8.415, -0.316], [0.0, -5.61, -0.316], [-1.619, -2.805, -0.316], [0.0, -11.219, -0.316], [0.0, 0.0, -0.316], [-3.239, -9.35, 0.316], [1.619, -6.545, 0.316], [0.0, -3.74, 0.316], [0.0, -9.35, 0.316], [-1.619, -6.545, 0.316], [-3.239, -3.74, 0.316], [-4.858, -0.935, 0.316], [-1.619, -0.935, 0.316], [-3.239, -9.35, 2.296], [1.619, -6.545, 2.296], [0.0, -3.74, 2.296], [0.0, -9.35, 2.296], [-1.619, -6.545, 2.296], [-3.239, -3.74, 2.296], [-4.858, -0.935, 2.296], [-1.619, -0.935, 2.296], [-1.619, -8.415, 2.929], [-3.239, -5.61, 2.929], [-4.858, -2.805, 2.929], [1.619, -8.415, 2.929], [0.0, -5.61, 2.929], [-1.619, -2.805, 2.929], [0.0, -11.219, 2.929], [0.0, 0.0, 2.929], [-1.622, -8.418, 4.912], [-3.237, -5.592, 4.904], [-4.866, -2.794, 4.913], [1.619, -8.427, 4.907], [-0.002, -5.599, 4.91], [-1.634, -2.796, 4.917], [-0.006, -11.225, 4.919], [-0.006, -0.007, 4.917], [-3.239, -9.359, 5.527], [1.625, -6.548, 5.479], [-0.009, -3.722, 5.519], [-0.002, -9.355, 5.527], [-1.626, -6.543, 5.503], [-3.254, -3.728, 5.536], [-4.865, -0.931, 5.549], [-1.625, -0.931, 5.548], [1.639, -6.558, 7.449], [0.0, -9.356, 7.513], [-3.237, -9.363, 7.512], [-3.281, -3.725, 7.526], [-0.021, -3.715, 7.505], [-4.875, -0.925, 7.542], [-1.628, -0.932, 7.542], [-1.63, -6.539, 7.483], [0.023, -5.614, 8.02], [-1.622, -8.408, 8.095], [-3.253, -5.609, 8.102], [1.624, -8.406, 8.103], [-1.65, -2.813, 8.135], [-6.492, 0.005, 8.171], [-0.013, -11.218, 8.152], [-4.893, -2.79, 8.171], [0.072, -5.637, 9.972], [-1.612, -8.38, 10.082], [1.633, -8.402, 10.076], [-3.244, -5.619, 10.084], [-1.687, -2.829, 10.129], [-1.581, -6.493, 10.616], [-6.513, 0.03, 10.18], [-0.017, -11.216, 10.148], [-4.944, -2.763, 10.173], [-0.058, -3.788, 10.729], [-1.643, -0.957, 10.773], [-3.234, -9.302, 10.765], [-4.89, -0.894, 10.842], [0.014, -9.322, 10.721], [1.629, -6.55, 10.798], [-3.309, -3.757, 10.783], [-0.731, -5.173, 12.964], [-3.118, -8.528, 13.333], [0.009, -8.915, 13.316], [-1.709, -1.29, 13.456], [-3.991, -4.156, 13.334], [1.467, -6.623, 13.419], [-4.733, -0.582, 13.557], [-1.844, -3.625, 14.877], [2.858, -10.689, 14.964], [-4.789, -6.454, 16.232], [-0.42, -7.819, 16.927], [-4.772, -0.342, 16.839], [0.566, -4.121, 16.832], [-1.697, -5.5, 16.892], [-2.712, -9.109, 17.04], [-0.552, -1.748, 16.938], [0.721, -10.175, 16.823], [-3.646, -2.772, 16.774], [-0.616, -7.718, 19.623], [-4.949, -0.262, 19.535], [0.47, -4.02, 19.651], [-2.905, -9.118, 19.795], [-0.724, -1.642, 19.69], [-1.821, -5.387, 19.738], [-4.118, -6.731, 20.03], [1.281, -10.503, 19.917], [-3.015, -3.017, 20.048], [-3.072, -9.006, 22.585], [-0.908, -1.516, 22.575], [-1.974, -5.283, 22.741], [1.174, -10.378, 22.772], [-3.181, -2.888, 22.781], [-4.285, -6.622, 22.77]]}}, {"contact_face": "(10-11)", "contact_strains_percent": [-1.0, -4.8], "area_angstrom2": 72.7, "formula": "O72Pd12Te30Zn72", "electron_barrier_eV": -0.78, "hole_barrier_eV": 3.28, "interface_energy_J_per_m2": 1.27, "rough_electron_barrier_at_the_opposite_face_eV": 1.59, "k_mesh": [4, 2, 1], "largest_force_eV_per_angstrom": 0.063, "relaxation_settled": true, "thickest_mixed_layer_angstrom": 0.0, "contact_atoms": 42, "contact_atoms_over_3.6_angstrom_from_the_semiconductors": 30, "structure_from_the_learned_potential": {"lattice_angstrom": [[-6.478, 0.0, 0.0], [3.239, -11.219, 0.0], [3.062, -1.246, 39.341]], "species": ["Te", "Te", "Te", "Pd", "Pd", "Pd", "Te", "Te", "Te", "Te", "Te", "Te", "O", "O", "O", "O", "O", "O", "O", "Zn", "Zn", "Zn", "Zn", "O", "Zn", "Zn", "Zn", "Zn", "O", "O", "O", "O", "O", "O", "O", "O", "Zn", "Zn", "Zn", "Zn", "Zn", "Zn", "Zn", "Zn", "O", "O", "O", "O", "O", "O", "O", "O", "Zn", "Zn", "Zn", "Zn", "Zn", "Zn", "Zn", "Zn", "O", "O", "O", "O", "O", "O", "O", "O", "Zn", "Zn", "Zn", "Zn", "Zn", "Zn", "Zn", "Zn", "O", "O", "O", "O", "O", "O", "O", "O", "Zn", "Zn", "Zn", "Zn", "Zn", "Zn", "Zn", "Zn", "O", "O", "O", "O", "O", "O", "O", "O", "Zn", "Zn", "Zn", "Zn", "Zn", "Zn", "Zn", "Zn", "O", "O", "O", "O", "O", "O", "O", "O", "Zn", "Zn", "Zn", "Zn", "Zn", "Zn", "Zn", "Zn", "O", "O", "O", "O", "O", "O", "O", "O", "Zn", "Zn", "Zn", "Zn", "Zn", "Zn", "Zn", "Zn", "O", "O", "O", "O", "Zn", "O", "O", "O", "O", "Zn", "Zn", "Zn", "Zn", "Zn", "Zn", "Zn", "Te", "Te", "Te", "Te", "Te", "Te", "Pd", "Pd", "Pd", "Te", "Te", "Te", "Te", "Te", "Te", "Pd", "Pd", "Pd", "Te", "Te", "Te", "Te", "Te", "Te", "Pd", "Pd", "Pd", "Te", "Te", "Te"], "cartesian_positions_angstrom": [[-2.746, -0.196, -16.294], [-1.521, -3.953, -16.204], [-0.713, -7.738, -16.337], [1.589, -7.045, -14.942], [-3.459, -10.698, -15.017], [-5.574, -3.178, -14.971], [-3.031, -2.36, -13.693], [-0.169, -1.446, -13.28], [1.956, -9.095, -13.19], [0.625, -5.202, -13.202], [-3.212, -5.968, -12.799], [-3.69, 0.269, -12.779], [-3.312, 0.035, -10.834], [0.057, -5.605, -10.708], [-1.613, -8.412, -10.703], [-3.275, -11.192, -10.662], [1.626, -8.418, -10.655], [-4.868, -2.819, -10.674], [-1.618, -2.814, -10.648], [-0.005, -3.724, -10.147], [-1.493, -6.606, -10.11], [-3.246, -3.649, -10.158], [-3.2, -9.34, -10.15], [-3.197, -5.636, -10.768], [-0.016, -9.222, -10.069], [1.596, -6.587, -10.068], [-1.572, -0.982, -10.142], [-5.014, -1.019, -10.095], [0.004, -9.354, -8.103], [-4.864, -0.932, -8.118], [-1.654, -0.922, -8.142], [-0.001, -3.741, -8.11], [-3.233, -9.345, -8.108], [-1.601, -6.537, -8.13], [1.637, -6.542, -8.102], [-3.242, -3.762, -8.138], [-3.215, -5.605, -7.505], [-1.627, -2.807, -7.552], [1.636, -8.426, -7.504], [-4.856, -2.819, -7.533], [-1.628, -8.413, -7.511], [3.216, -11.215, -7.534], [0.011, -5.592, -7.503], [-3.256, -0.005, -7.499], [-1.618, -8.412, -5.522], [-3.232, -5.609, -5.522], [-4.856, -2.805, -5.533], [1.62, -8.413, -5.518], [0.005, -5.609, -5.518], [-1.622, -2.802, -5.545], [-0.006, -11.219, -5.517], [-0.007, -0.004, -5.536], [-3.237, -9.356, -4.917], [1.625, -6.544, -4.913], [-0.004, -3.732, -4.922], [-0.0, -9.349, -4.913], [-1.614, -6.545, -4.911], [-3.237, -3.735, -4.918], [-4.868, -0.939, -4.918], [-1.623, -0.94, -4.918], [-3.239, -9.35, -2.929], [1.619, -6.545, -2.929], [0.0, -3.74, -2.929], [0.0, -9.35, -2.929], [-1.619, -6.545, -2.929], [-3.239, -3.74, -2.929], [-4.858, -0.935, -2.929], [-1.619, -0.935, -2.929], [-1.619, -8.415, -2.296], [-3.239, -5.61, -2.296], [-4.858, -2.805, -2.296], [1.619, -8.415, -2.296], [0.0, -5.61, -2.296], [-1.619, -2.805, -2.296], [0.0, -11.219, -2.296], [0.0, 0.0, -2.296], [-1.619, -8.415, -0.316], [-3.239, -5.61, -0.316], [-4.858, -2.805, -0.316], [1.619, -8.415, -0.316], [0.0, -5.61, -0.316], [-1.619, -2.805, -0.316], [0.0, -11.219, -0.316], [0.0, 0.0, -0.316], [-3.239, -9.35, 0.316], [1.619, -6.545, 0.316], [0.0, -3.74, 0.316], [0.0, -9.35, 0.316], [-1.619, -6.545, 0.316], [-3.239, -3.74, 0.316], [-4.858, -0.935, 0.316], [-1.619, -0.935, 0.316], [-3.239, -9.35, 2.296], [1.619, -6.545, 2.296], [0.0, -3.74, 2.296], [0.0, -9.35, 2.296], [-1.619, -6.545, 2.296], [-3.239, -3.74, 2.296], [-4.858, -0.935, 2.296], [-1.619, -0.935, 2.296], [-1.619, -8.415, 2.929], [-3.239, -5.61, 2.929], [-4.858, -2.805, 2.929], [1.619, -8.415, 2.929], [0.0, -5.61, 2.929], [-1.619, -2.805, 2.929], [0.0, -11.219, 2.929], [0.0, 0.0, 2.929], [-1.622, -8.428, 4.924], [-3.24, -5.605, 4.915], [-4.846, -2.794, 4.915], [1.616, -8.425, 4.919], [-0.004, -5.617, 4.918], [-1.616, -2.797, 4.919], [0.002, -11.216, 4.93], [-0.004, 0.002, 4.924], [-3.245, -9.352, 5.536], [1.623, -6.556, 5.501], [0.01, -3.738, 5.484], [-0.0, -9.349, 5.542], [-1.629, -6.556, 5.508], [-3.234, -3.737, 5.514], [-4.861, -0.927, 5.523], [-1.619, -0.932, 5.534], [-3.22, -3.732, 7.514], [-4.87, -0.917, 7.527], [1.628, -6.559, 7.493], [-3.257, -9.346, 7.542], [-1.647, -6.565, 7.504], [0.003, -9.346, 7.553], [0.037, -3.741, 7.472], [-1.618, -0.941, 7.546], [-1.577, -2.834, 8.08], [-0.006, -11.224, 8.111], [-3.244, -11.207, 8.139], [-0.006, -5.621, 8.017], [-4.844, -2.794, 8.097], [-1.633, -8.425, 8.123], [1.617, -8.398, 8.158], [-3.255, -5.603, 8.09], [-1.497, -2.872, 10.093], [-3.28, -11.189, 10.161], [-3.242, -0.026, 10.136], [-0.048, -5.65, 9.98], [-1.627, -1.002, 10.612], [-4.822, -2.77, 10.093], [-1.642, -8.438, 10.148], [-3.267, -5.58, 10.102], [1.599, -8.359, 10.179], [0.114, -3.821, 10.735], [-0.009, -9.361, 10.716], [-1.652, -6.541, 10.613], [-4.886, -0.919, 10.778], [-3.272, -9.323, 10.849], [-3.2, -3.711, 10.702], [1.576, -6.488, 10.783], [-2.704, -2.502, 13.13], [-5.302, -0.984, 13.398], [0.268, -9.675, 13.4], [-1.422, -6.14, 13.329], [1.12, -5.032, 13.001], [-3.381, -9.223, 13.497], [-3.235, -0.543, 15.104], [-2.412, -4.358, 15.061], [-1.093, -8.095, 15.098], [-1.006, 0.02, 16.488], [0.15, -3.544, 16.416], [1.346, -7.284, 16.435], [-3.45, -2.66, 16.794], [-2.262, -6.369, 16.8], [-1.062, -10.021, 16.935], [0.199, -5.596, 18.158], [1.258, -9.356, 18.185], [-0.979, -1.948, 18.244], [-3.86, -4.845, 19.585], [-2.881, -8.653, 19.443], [-5.04, -1.159, 19.61], [-0.937, -3.988, 19.964], [0.254, -7.577, 19.926], [-2.069, -0.208, 19.947], [-3.92, -6.922, 21.292], [-6.165, 0.578, 21.277], [-4.994, -3.185, 21.361], [-1.571, -6.272, 22.712], [-0.569, -9.887, 22.701], [-2.49, -2.387, 22.599]]}, "structure_relaxed_in_r2scan": {"lattice_angstrom": [[-6.478, 0.0, 0.0], [3.239, -11.219, 0.0], [3.069, -1.146, 39.395]], "species": ["Te", "Te", "Te", "Pd", "Pd", "Pd", "Te", "Te", "Te", "Te", "Te", "Te", "O", "O", "O", "O", "O", "O", "O", "Zn", "Zn", "Zn", "Zn", "O", "Zn", "Zn", "Zn", "Zn", "O", "O", "O", "O", "O", "O", "O", "O", "Zn", "Zn", "Zn", "Zn", "Zn", "Zn", "Zn", "Zn", "O", "O", "O", "O", "O", "O", "O", "O", "Zn", "Zn", "Zn", "Zn", "Zn", "Zn", "Zn", "Zn", "O", "O", "O", "O", "O", "O", "O", "O", "Zn", "Zn", "Zn", "Zn", "Zn", "Zn", "Zn", "Zn", "O", "O", "O", "O", "O", "O", "O", "O", "Zn", "Zn", "Zn", "Zn", "Zn", "Zn", "Zn", "Zn", "O", "O", "O", "O", "O", "O", "O", "O", "Zn", "Zn", "Zn", "Zn", "Zn", "Zn", "Zn", "Zn", "O", "O", "O", "O", "O", "O", "O", "O", "Zn", "Zn", "Zn", "Zn", "Zn", "Zn", "Zn", "Zn", "O", "O", "O", "O", "O", "O", "O", "O", "Zn", "Zn", "Zn", "Zn", "Zn", "Zn", "Zn", "Zn", "O", "O", "O", "O", "Zn", "O", "O", "O", "O", "Zn", "Zn", "Zn", "Zn", "Zn", "Zn", "Zn", "Te", "Te", "Te", "Te", "Te", "Te", "Pd", "Pd", "Pd", "Te", "Te", "Te", "Te", "Te", "Te", "Pd", "Pd", "Pd", "Te", "Te", "Te", "Te", "Te", "Te", "Pd", "Pd", "Pd", "Te", "Te", "Te"], "cartesian_positions_angstrom": [[-2.808, -0.29, -16.295], [-1.587, -4.044, -16.262], [-0.764, -7.836, -16.397], [1.595, -7.158, -14.995], [-3.542, -10.833, -15.069], [-5.619, -3.299, -15.016], [-3.123, -2.396, -13.643], [-0.238, -1.576, -13.33], [1.979, -9.181, -13.235], [0.631, -5.341, -13.252], [-3.132, -5.767, -12.818], [-3.674, 0.463, -12.735], [-3.304, 0.071, -10.852], [0.057, -5.587, -10.688], [-1.588, -8.42, -10.702], [-3.255, -11.173, -10.674], [1.646, -8.396, -10.623], [-4.865, -2.807, -10.698], [-1.62, -2.784, -10.683], [-0.008, -3.708, -10.155], [-1.483, -6.608, -10.119], [-3.241, -3.597, -10.126], [-3.189, -9.324, -10.132], [-3.184, -5.595, -10.823], [0.014, -9.188, -10.016], [1.598, -6.566, -10.064], [-1.547, -0.958, -10.146], [-5.015, -1.012, -10.096], [0.01, -9.345, -8.068], [-4.856, -0.925, -8.124], [-1.647, -0.911, -8.154], [-0.002, -3.725, -8.12], [-3.223, -9.335, -8.097], [-1.604, -6.53, -8.14], [1.646, -6.524, -8.099], [-3.236, -3.747, -8.136], [-3.209, -5.594, -7.498], [-1.62, -2.79, -7.541], [1.649, -8.407, -7.497], [-4.856, -2.809, -7.526], [-1.623, -8.399, -7.496], [3.224, -11.206, -7.532], [0.012, -5.581, -7.514], [-3.249, -0.001, -7.49], [-1.616, -8.405, -5.511], [-3.229, -5.601, -5.516], [-4.855, -2.8, -5.531], [1.624, -8.406, -5.51], [0.006, -5.602, -5.525], [-1.62, -2.796, -5.54], [-0.003, -11.217, -5.509], [-0.004, 0.001, -5.534], [-3.234, -9.351, -4.918], [1.625, -6.534, -4.916], [-0.002, -3.729, -4.924], [0.004, -9.343, -4.916], [-1.61, -6.536, -4.911], [-3.235, -3.727, -4.919], [-4.866, -0.933, -4.919], [-1.618, -0.933, -4.917], [-3.239, -9.35, -2.929], [1.619, -6.545, -2.929], [0.0, -3.74, -2.929], [0.0, -9.35, -2.929], [-1.619, -6.545, -2.929], [-3.239, -3.74, -2.929], [-4.858, -0.935, -2.929], [-1.619, -0.935, -2.929], [-1.619, -8.415, -2.296], [-3.239, -5.61, -2.296], [-4.858, -2.805, -2.296], [1.619, -8.415, -2.296], [0.0, -5.61, -2.296], [-1.619, -2.805, -2.296], [0.0, -11.219, -2.296], [0.0, 0.0, -2.296], [-1.619, -8.415, -0.316], [-3.239, -5.61, -0.316], [-4.858, -2.805, -0.316], [1.619, -8.415, -0.316], [0.0, -5.61, -0.316], [-1.619, -2.805, -0.316], [0.0, -11.219, -0.316], [0.0, 0.0, -0.316], [-3.239, -9.35, 0.316], [1.619, -6.545, 0.316], [0.0, -3.74, 0.316], [0.0, -9.35, 0.316], [-1.619, -6.545, 0.316], [-3.239, -3.74, 0.316], [-4.858, -0.935, 0.316], [-1.619, -0.935, 0.316], [-3.239, -9.35, 2.296], [1.619, -6.545, 2.296], [0.0, -3.74, 2.296], [0.0, -9.35, 2.296], [-1.619, -6.545, 2.296], [-3.239, -3.74, 2.296], [-4.858, -0.935, 2.296], [-1.619, -0.935, 2.296], [-1.619, -8.415, 2.929], [-3.239, -5.61, 2.929], [-4.858, -2.805, 2.929], [1.619, -8.415, 2.929], [0.0, -5.61, 2.929], [-1.619, -2.805, 2.929], [0.0, -11.219, 2.929], [0.0, 0.0, 2.929], [-1.622, -8.432, 4.922], [-3.238, -5.607, 4.914], [-4.843, -2.794, 4.915], [1.617, -8.428, 4.918], [-0.003, -5.621, 4.917], [-1.612, -2.796, 4.918], [0.004, -11.218, 4.929], [-0.005, 0.0, 4.924], [-3.244, -9.353, 5.542], [1.625, -6.558, 5.504], [0.014, -3.739, 5.482], [-0.0, -9.35, 5.544], [-1.628, -6.56, 5.508], [-3.229, -3.738, 5.512], [-4.861, -0.925, 5.526], [-1.618, -0.931, 5.541], [-3.21, -3.738, 7.506], [-4.872, -0.918, 7.523], [1.634, -6.568, 7.488], [-3.255, -9.353, 7.539], [-1.643, -6.577, 7.496], [-0.001, -9.353, 7.546], [0.045, -3.75, 7.464], [-1.617, -0.944, 7.548], [-1.565, -2.84, 8.087], [-0.008, -11.228, 8.13], [-3.243, -11.209, 8.162], [-0.003, -5.63, 8.024], [-4.836, -2.798, 8.094], [-1.632, -8.432, 8.146], [1.614, -8.409, 8.168], [-3.248, -5.611, 8.094], [-1.47, -2.879, 10.085], [-3.281, -11.19, 10.173], [-3.242, -0.029, 10.142], [-0.035, -5.664, 9.979], [-1.626, -1.008, 10.626], [-4.796, -2.778, 10.075], [-1.639, -8.449, 10.157], [-3.248, -5.59, 10.093], [1.592, -8.383, 10.169], [0.147, -3.834, 10.726], [-0.01, -9.368, 10.772], [-1.635, -6.548, 10.639], [-4.887, -0.922, 10.802], [-3.272, -9.322, 10.893], [-3.181, -3.721, 10.704], [1.594, -6.511, 10.775], [-2.627, -2.477, 13.092], [-5.232, -1.238, 13.399], [0.252, -9.646, 13.466], [-1.404, -6.116, 13.338], [1.174, -5.082, 12.998], [-3.452, -9.044, 13.511], [-3.262, -0.518, 15.108], [-2.382, -4.306, 15.027], [-1.106, -8.034, 15.123], [-1.024, 0.052, 16.462], [0.188, -3.544, 16.415], [1.362, -7.269, 16.476], [-3.453, -2.657, 16.768], [-2.27, -6.304, 16.791], [-1.124, -9.926, 16.984], [0.188, -5.579, 18.163], [1.234, -9.347, 18.196], [-0.972, -1.917, 18.208], [-3.888, -4.842, 19.642], [-2.895, -8.699, 19.459], [-5.045, -1.172, 19.678], [-0.97, -3.945, 19.924], [0.228, -7.545, 19.918], [-2.106, -0.221, 19.893], [-3.962, -6.91, 21.307], [-6.201, 0.553, 21.299], [-5.048, -3.181, 21.412], [-1.628, -6.303, 22.71], [-0.536, -9.892, 22.724], [-2.533, -2.41, 22.641]]}}], "notes_on_the_results": {"notes": ["at electron barriers under 0.37 eV the Fermi level is inside r²SCAN's own conduction band, whose electrons may hold the barrier up", "the search could add or remove atoms at the chemical potentials given, as if from a reservoir, and the interface energy includes what that gained; had the two crystals been their only source, with pure elements left over, the same cells would give 1.20 J/m², or less if those elements reacted in turn"]}, "run_times": ["structure search with the learned potential PET-MAD, 3 runs (162 to 188 atoms): 534 to 637 s each on 16 vCPUs (AMD EPYC, Intel Xeon).", "r²SCAN relaxation in our DFT code, 3 runs (162 to 188 atoms): 273 to 489 s each on 16 vCPUs (Intel Xeon).", "r²SCAN single point in our DFT code (162 atoms): 1,515 s on 16 vCPUs (Intel Xeon).", "r²SCAN single point in our DFT code, 2 runs (186 to 188 atoms): 298 to 405 s each on 16 vCPUs (Intel Xeon)."]}